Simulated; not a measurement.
{"formula": "KHg5Cl11", "space_group": "C2/m", "property": "band gap", "method": {"name": "HSE06, without phonons or spin–orbit coupling, but for the values that name the coupling", "program": "dft", "known_error": "In our tests on 150 semiconductors to which it gave 1 to 4 eV, HSE06 missed the measured gap by 0.3 eV on average, and was up to about 1 eV too narrow in ionic ones."}, "notes": ["HSE06's band edges were sought on its k-mesh, at points where the ground state's bands lie at or near their edges, and where its own levels pointed to a narrower gap. So a place that symmetry doesn't fix is usually taken from those bands, and is only rough.", "The change that spin–orbit coupling makes to the gap is from HSE06 made self-consistent with it.", "Coordinates of k are in the reciprocal axes of the conventional cell."], "values": {"band_gap_eV": 3.88, "gap_type": "indirect", "valence_top_at": "zone-boundary point k = (0, 1, 0)", "conduction_bottom_at": "Γ", "least_direct_gap_eV": 4.18, "least_direct_gap_at": "near k = (0.13, 0, −0.05)", "band_gap_with_spin_orbit_eV": 3.86, "least_direct_gap_with_spin_orbit_eV": 4.16}, "structure": {"cell": {"a": 11.513, "b": 13.869, "c": 6.423, "beta": 117.82}, "sites": [["K", "2a", 0, 0, 0], ["Hg", "2b", 0, 0.5, 0], ["Hg", "8j", 0.1854, 0.1703, 0.6872], ["Cl", "2c", 0, 0, 0.5], ["Cl", "4i", 0.3494, 0, 0.6031], ["Cl", "8j", 0.0764, 0.2216, 0.2938], ["Cl", "8j", 0.2079, 0.3771, 0.9185]], "relaxed_in": "r²SCAN+rVV10", "starting_structure": "a calculated one from the Materials Project"}, "ground_state": {"method": "r²SCAN+rVV10", "program": "dft", "energy_above_hull_meV_per_atom": 0, "band_gap_eV": 3.01, "band_gap_with_spin_orbit_eV": 2.98, "magnetic_order": "none"}, "run_times": {"this_property": ["HSE06 single point with band energies, 2 runs (17 atoms, 12 k-points): 29 s (bands at 1 k-point) and 35 s (bands at 5 k-points) on 16 vCPUs (Intel Xeon).", "HSE06+SOC single point with band energies (17 atoms, 12 k-points, bands at 1 k-point): 1.8 min on 32 vCPUs (Intel Xeon).", "Together these used 76 vCPU-minutes."]}}